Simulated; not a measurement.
{"series": "Loss of Et from MEt as a radical, in the gas", "what_changes": "the central atom, M", "about": "These values are gathered from the members' own records, and the series may have further members that aren't given here. A pair of members is compared in the methods that have both. The methods disagree on it if two put it in opposite orders, each by more than any stated margin, and it's otherwise too close to tell if one is within that margin. Signs are counted likewise. A percentage is null where the mean size is within the margin. Agreement between methods doesn't show that they're right.", "quantities": [{"quantity": "the reaction's enthalpy at 298 K, in kJ/mol", "methods_and_checks": [{"for": ["LiEt", "ZnEt", "CdEt", "BEt", "AlEt", "GaEt", "InEt", "SiEt", "GeEt", "SnEt", "PbEt", "PEt", "AsEt", "SbEt", "BiEt", "SEt"], "about": "Single points, in Gaussian bases, on PBE0-D3(BJ) structures, with shared vibrational and spin–orbit terms. CCSD(T) is in a triple-zeta basis, with MP2's correction to quadruple zeta. A member may never have been made. The check that follows covers only the members that are marked as within it. On 36 measured main-group bond enthalpies (nearly all to H, halogens or alkyls, and none of them to Ga or In), ωB97M-V is off by a mean of 10 kJ/mol (3.1%), and passes the marks that were set beforehand."}, {"for": ["TiEt", "ZrEt", "HfEt", "TaEt", "CuEt", "AgEt"], "about": "Single points, in Gaussian bases, on PBE0-D3(BJ) structures, with shared vibrational and spin–orbit terms. CCSD(T) is in a triple-zeta basis, with MP2's correction to quadruple zeta. A member may never have been made. The check that follows covers only the members that are marked as within it. On 30 measured transition metals' bond enthalpies (nearly all to F, Cl or methyl, and none of them to Zr or Hf), ωB97M-V is off by a mean of 18 kJ/mol (4.8%), and passes the marks that were set beforehand."}], "members": [{"member": "LiEt", "ωB97M-V": 175.0, "PBE0-D3(BJ)": 146.8, "r²SCAN-D4": 139.1, "ωB97M(2)": 166.5, "CCSD(T)": 168.2}, {"member": "TiEt", "note": "It's within the check. In ωB97M-V the doublet of TiEt is only 17 kJ/mol higher, which is too little to be sure of its spin. The methods disagree on the spin of Ti: the quintet is lower in r²SCAN-D4. Every value is for the triplet.", "ωB97M-V": 179.6, "PBE0-D3(BJ)": 217.7, "r²SCAN-D4": 237.7, "ωB97M(2)": 178.8, "CCSD(T)": 172.6}, {"member": "ZrEt", "note": "The methods disagree on the spin of ZrEt: the quartet is lower in PBE0-D3(BJ) and r²SCAN-D4. Every value is for the doublet. Zr has a degenerate ground state, whose spin–orbit lowering (about 9 kJ/mol to first order) is treated only roughly, and may be missed in part or wholly. Every method shares that error. The methods disagree on the spin of Zr: the quintet is lower in PBE0-D3(BJ) and r²SCAN-D4. Every value is for the triplet.", "ωB97M-V": 222.8, "PBE0-D3(BJ)": 234.9, "r²SCAN-D4": 227.1, "ωB97M(2)": 225.3, "CCSD(T)": 227.0}, {"member": "HfEt", "note": "Hf has a degenerate ground state, whose spin–orbit lowering (about 37 kJ/mol to first order) is treated only roughly, and may be missed in part or wholly. Every method shares that error.", "ωB97M-V": 223.1, "PBE0-D3(BJ)": 223.7, "r²SCAN-D4": 217.9, "ωB97M(2)": 232.1, "CCSD(T)": 227.7}, {"member": "TaEt", "note": "It's within the check. Ta has a degenerate ground state, whose spin–orbit lowering (about 47 kJ/mol to first order) is treated only roughly, and may be missed in part or wholly. Every method shares that error.", "ωB97M-V": 185.3, "PBE0-D3(BJ)": 195.6, "r²SCAN-D4": 201.7, "ωB97M(2)": 199.2, "CCSD(T)": 190.6}, {"member": "CuEt", "note": "It's within the check. The DFT code warned of Cu in CCSD(T) (reference not lowest), so that method's value is less sure.", "ωB97M-V": 217.6, "PBE0-D3(BJ)": 203.9, "r²SCAN-D4": 220.3, "ωB97M(2)": 227.8, "CCSD(T)": 230.1}, {"member": "AgEt", "note": "It's within the check.", "ωB97M-V": 161.3, "PBE0-D3(BJ)": 149.7, "r²SCAN-D4": 152.9, "ωB97M(2)": 162.5, "CCSD(T)": 168.4}, {"member": "ZnEt", "note": "It's within the check.", "ωB97M-V": 45.2, "PBE0-D3(BJ)": 50.7, "r²SCAN-D4": 51.1, "ωB97M(2)": 50.6, "CCSD(T)": 50.7}, {"member": "CdEt", "note": "It's within the check.", "ωB97M-V": 28.5, "PBE0-D3(BJ)": 30.1, "r²SCAN-D4": 28.8, "ωB97M(2)": 27.6, "CCSD(T)": 20.3}, {"member": "BEt", "ωB97M-V": 376.2, "PBE0-D3(BJ)": 362.1, "r²SCAN-D4": 344.6, "ωB97M(2)": 372.0, "CCSD(T)": 357.8}, {"member": "AlEt", "ωB97M-V": 278.2, "PBE0-D3(BJ)": 260.4, "r²SCAN-D4": 246.3, "ωB97M(2)": 276.8, "CCSD(T)": 269.1}, {"member": "GaEt", "ωB97M-V": 234.1, "PBE0-D3(BJ)": 227.3, "r²SCAN-D4": 215.8, "ωB97M(2)": 239.2, "CCSD(T)": 236.8}, {"member": "InEt", "note": "In has a degenerate ground state, whose spin–orbit lowering (about 19 kJ/mol to first order) is treated only roughly, and may be missed in part or wholly. Every method shares that error.", "ωB97M-V": 188.6, "PBE0-D3(BJ)": 181.7, "r²SCAN-D4": 169.2, "ωB97M(2)": 192.0, "CCSD(T)": 189.8}, {"member": "SiEt", "note": "It's within the check.", "ωB97M-V": 279.1, "PBE0-D3(BJ)": 272.9, "r²SCAN-D4": 258.6, "ωB97M(2)": 274.7, "CCSD(T)": 268.5}, {"member": "GeEt", "note": "It's within the check.", "ωB97M-V": 227.1, "PBE0-D3(BJ)": 225.3, "r²SCAN-D4": 215.2, "ωB97M(2)": 231.4, "CCSD(T)": 226.0}, {"member": "SnEt", "note": "It's within the check. Sn has a degenerate ground state, whose spin–orbit lowering (about 31 kJ/mol to first order) is treated only roughly, and may be missed in part or wholly. Every method shares that error.", "ωB97M-V": 174.2, "PBE0-D3(BJ)": 170.7, "r²SCAN-D4": 158.8, "ωB97M(2)": 177.7, "CCSD(T)": 173.5}, {"member": "PbEt", "note": "It's within the check. Pb has a degenerate ground state, whose spin–orbit lowering (about 110 kJ/mol to first order) is treated only roughly, and may be missed in part or wholly. Every method shares that error.", "ωB97M-V": 121.9, "PBE0-D3(BJ)": 118.9, "r²SCAN-D4": 106.2, "ωB97M(2)": 125.6, "CCSD(T)": 123.5}, {"member": "PEt", "note": "It's within the check.", "ωB97M-V": 261.8, "PBE0-D3(BJ)": 262.7, "r²SCAN-D4": 249.4, "ωB97M(2)": 252.9, "CCSD(T)": 244.9}, {"member": "AsEt", "note": "It's within the check.", "ωB97M-V": 221.8, "PBE0-D3(BJ)": 222.9, "r²SCAN-D4": 213.0, "ωB97M(2)": 224.1, "CCSD(T)": 214.1}, {"member": "SbEt", "note": "It's within the check.", "ωB97M-V": 191.4, "PBE0-D3(BJ)": 190.4, "r²SCAN-D4": 178.1, "ωB97M(2)": 193.7, "CCSD(T)": 185.9}, {"member": "BiEt", "ωB97M-V": 151.6, "PBE0-D3(BJ)": 150.9, "r²SCAN-D4": 136.9, "ωB97M(2)": 154.9, "CCSD(T)": 149.9}, {"member": "SEt", "ωB97M-V": 306.9, "PBE0-D3(BJ)": 304.1, "r²SCAN-D4": 293.7, "ωB97M(2)": 302.2, "CCSD(T)": 291.9}], "agreement": {"margin": 4.0, "all methods": {"on_each_member's_sign": {"agree": 22, "disagree": 0}, "on_each_pair's_order": {"agree": 197, "disagree": 18, "too_close_to_tell": 16}}, "PBE0-D3(BJ) against ωB97M-V": {"on_each_member's_sign": {"agree": 22, "disagree": 0}, "on_each_pair's_order": {"agree": 209, "disagree": 8, "too_close_to_tell": 14}, "mean_difference": -2.18, "mean_absolute_difference_as_percent_of_the_mean_size": 4.2, "mean_absolute_difference_in_changes_between_members_as_percent_of_their_mean_size": 15.4}, "r²SCAN-D4 against ωB97M-V": {"on_each_member's_sign": {"agree": 22, "disagree": 0}, "on_each_pair's_order": {"agree": 200, "disagree": 16, "too_close_to_tell": 15}, "mean_difference": -8.59, "mean_absolute_difference_as_percent_of_the_mean_size": 8.2, "mean_absolute_difference_in_changes_between_members_as_percent_of_their_mean_size": 23.0}, "ωB97M(2) against ωB97M-V": {"on_each_member's_sign": {"agree": 22, "disagree": 0}, "on_each_pair's_order": {"agree": 217, "disagree": 1, "too_close_to_tell": 13}, "mean_difference": 1.65, "mean_absolute_difference_as_percent_of_the_mean_size": 2.3, "mean_absolute_difference_in_changes_between_members_as_percent_of_their_mean_size": 7.5}, "CCSD(T) against ωB97M-V": {"on_each_member's_sign": {"agree": 22, "disagree": 0}, "on_each_pair's_order": {"agree": 215, "disagree": 3, "too_close_to_tell": 13}, "mean_difference": -2.91, "mean_absolute_difference_as_percent_of_the_mean_size": 3.4, "mean_absolute_difference_in_changes_between_members_as_percent_of_their_mean_size": 11.1}}}, {"quantity": "the length of the bond that breaks, in Å", "methods_and_checks": ["Relaxed in PBE0-D3(BJ), in the DFT code. On 33 measured gas-phase bond lengths, PBE0-D3(BJ) is off by a mean of 0.009 Å (0.5%), and passes the marks that were set beforehand."], "members": [{"member": "LiEt", "PBE0-D3(BJ)": 1.981}, {"member": "TiEt", "PBE0-D3(BJ)": 2.111}, {"member": "ZrEt", "PBE0-D3(BJ)": 2.142}, {"member": "HfEt", "PBE0-D3(BJ)": 2.129}, {"member": "TaEt", "PBE0-D3(BJ)": 2.042}, {"member": "CuEt", "PBE0-D3(BJ)": 1.891}, {"member": "AgEt", "PBE0-D3(BJ)": 2.109}, {"member": "ZnEt", "PBE0-D3(BJ)": 2.043}, {"member": "CdEt", "PBE0-D3(BJ)": 2.295}, {"member": "BEt", "PBE0-D3(BJ)": 1.533}, {"member": "AlEt", "PBE0-D3(BJ)": 1.998}, {"member": "GaEt", "PBE0-D3(BJ)": 2.038}, {"member": "InEt", "PBE0-D3(BJ)": 2.249}, {"member": "SiEt", "PBE0-D3(BJ)": 1.89}, {"member": "GeEt", "PBE0-D3(BJ)": 1.99}, {"member": "SnEt", "PBE0-D3(BJ)": 2.199}, {"member": "PbEt", "PBE0-D3(BJ)": 2.29}, {"member": "PEt", "PBE0-D3(BJ)": 1.84}, {"member": "AsEt", "PBE0-D3(BJ)": 1.969}, {"member": "SbEt", "PBE0-D3(BJ)": 2.175}, {"member": "BiEt", "PBE0-D3(BJ)": 2.271}, {"member": "SEt", "PBE0-D3(BJ)": 1.788}]}]}